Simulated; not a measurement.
{"fragment": "Rh(hfac)(CO)2", "formula": "RhC7HO4F6", "covered_by": "CO*, 9 in the cell, or 5.7 a nm²", "abbreviations": {"hfac": "hexafluoroacetylacetonate, C5HO2F6"}, "face": "Rh(111)", "about": "Part of a network of reactions for the thermal atomic layer deposition of Rh on itself. The slab was cut from the crystal at rev-vdW-DF2's lattice (a = 3.811 Å), and is 6.6 Å thick, with its lowest 50% of atoms held. In rev-vdW-DF2's tests of this slab with Cl, CO and an adatom, a finer k-mesh than the energies' moved an energy of adsorption by up to 0.01 eV (0.6%), a wider cell (where the site was the same) by 0.04 eV (2.1%), and more held layers by 0.06 eV (3.0%), where the percentages are of those energies' mean size. The clean slab has no moment in rev-vdW-DF2, but r²SCAN+rVV10 has a magnetic state that is 3 meV an atom lower, which isn't used.", "method": "Plane-wave PAW DFT in our DFT code. rev-vdW-DF2 made the structures and vibrations, from starts that learned potentials proposed, and r²SCAN+rVV10, optB88-vdW and RPBE are single points on those structures. optB88-vdW is close kin to rev-vdW-DF2, so their agreement shows little. RPBE has no dispersion, so it binds large fragments too weakly, to the slab and to each other. A star marks what is adsorbed. Energies are electronic, with no zero-point energy unless they say so. PET-MAD ran with D3 dispersion. The slab is Rh100, with its lowest 50 atoms held, in a cell of 1.57 nm² by 27.5 Å, with a dipole correction. Its k-mesh is 2×2 shifted for structures and 3×3 for energies, which are extrapolated from a Gaussian smearing of 0.2 eV. Each energy had a search for lower electronic states. rev-vdW-DF2's also tested for a magnet, and the other methods have spin only where it found one. In a bond or a structure the slab's atoms are marked (s) and the layer's (l), and z is from the slab's highest atom under the layer alone. Atoms count as bonded within 1.22 times the sum of their covalent radii plus 0.1 Å, and hollows of different stacking aren't told apart. Wavenumbers are with the slab held still, so by the reduced mass the stretch of a bond to one of its atoms is too low, by up to about half where that atom is much the lighter. The layer is held still too, so the stretch of a heavy atom's bond to one of its light atoms can be several times too low. The layer's copies are spectators, and whatever the equation names is added to them. Every structure has that same count, which stay whole on the slab but are arranged anew, and its energy is taken against the layer alone, as its own search arranged it, which needn't be the lowest way. What is added can squeeze the spectators into the rest of a small cell, which can cost more than on a wide face at this coverage. Only a metal atom that is added, bare or in a complex, may bond to spectators, and not if one of its ligands is their like. Any other bond to one counts as another species, and so as another step. Whether such a layer would form, or last at a process's temperature, isn't tested here.", "the_layer_alone_in_rev-vdW-DF2": {"copies_by_their_bonds": {"C to 3 Rh": 9}}, "known_errors": ["Against 9 binding energies of H, O and small molecules on Ru, Rh and Ir, derived from measurements, the mean absolute error was 0.33 eV (29% of the mean size) in rev-vdW-DF2, 0.49 (43%) in r²SCAN+rVV10, 0.33 (29%) in optB88-vdW and 0.29 (25%) in RPBE. In rev-vdW-DF2, all of them were too strong. RPBE's error is mostly that of NH₃ and two alkanes, which it binds too weakly or not at all. In rev-vdW-DF2, 7 differences between them of over 0.2 eV (0.61 on average) were 25% off, and 100% had the right sign. So rev-vdW-DF2 missed our pass mark (0.2 eV and 25%, with differences under 50% off and 85% right in sign). Trends between faces are barely tested. No measured case had a halogen, a precursor or a large ligand, or was on Mo or a compound.", "In all 26 whole reactions that were checked against tabulated enthalpies (of metal halides, carbonyls and RuO₄), all four methods put the way from the gaseous precursor to the film too far uphill, by a mean 1.6 to 1.9 eV a molecule (47% to 57% of the mean size). Their spread doesn't show this error, and how it's shared among the steps is unknown.", "That check is of clean faces. Among spectators only two values were checked, water's binding among O on Ru and CO's barrier to burning among O on Rh (with 0.44 of a layer, against the measured 0.5), and the mean absolute error was 0.18 eV (20% of the mean size) in rev-vdW-DF2, 0.33 (37%) in r²SCAN+rVV10, 0.18 (21%) in optB88-vdW and 0.27 (30%) in RPBE. These are too few for a pass.", "A lower arrangement may exist. A fragment that is no step's reactant has seldom had such a start.", "Of 161 random states and tops on covered faces, a search twice as long from another seed found one lower by over 0.1 eV for 29 (18%), by 1.12 eV at most, and only a higher one for 25. It found one for 1 of the 2 that had none.", "In 14 random cases with no spin in the narrower cells, VASP's r²SCAN+rVV10 gave the saddles' heights over their two ends within 0.008 eV of this program's on average (1.0% of their mean size), and 0.04 eV at worst."], "search": "The learned potential PET-MAD relaxed 56 starts, and then 32 changes to the lowest. The starts brought the free molecule down onto the layer or into a hole in it, or took its poses from the clean face, so a lower form may lie behind a barrier. Another learned potential relaxed the lowest again. DFT relaxed 5 of the proposed structures.", "reaction": "Rh(hfac)(CO)2(g) → Rh(hfac)(CO)2*", "its_energy_eV": {"covered": {"rev-vdW-DF2": -2.46, "r²SCAN+rVV10": -3.52, "optB88-vdW": -2.69, "RPBE": 1.52, "range": "5.04 eV, 198% of their mean size (1.06 eV without RPBE)", "signs": "differ, but only by RPBE's"}, "clean": {"rev-vdW-DF2": -3.38, "r²SCAN+rVV10": -4.25, "optB88-vdW": -3.41, "RPBE": -0.41}}, "rise_from_the_clean_face_eV": {"rev-vdW-DF2": 0.92, "r²SCAN+rVV10": 0.74, "optB88-vdW": 0.72, "RPBE": 1.93, "range": "1.21 eV, 112% of their mean size (0.20 eV without RPBE)", "signs": "agree"}, "entrance": "PET-MAD pressed the molecule through the layer onto the slab and lifted it off in several ways, and DFT relaxed only the highest point of the lowest one or two, with the height of its centre held and springs that keep its bonds from stretching far, which can raise it. A point whose layer then moved by over 0.8 Å is passed over, so the easiest way in may be lower. It lay 3.2 Å from the slab, and at -0.29 eV against the free molecule in rev-vdW-DF2. So no clear barrier over the gas was seen, but the potential may hide one further in. The layer moved by up to 0.6 Å in that relaxation, so a point further in may lie higher.", "in_rev-vdW-DF2": {"bonded": "Rh to 3 Rh; C to 1 Rh (×4); C to 2 Rh", "bonded_on_the_clean_face": "Rh to 3 Rh; C to 1 Rh (×5); O to 1 Rh", "bonds_to_the_slab_Å": {"Rh1–Rh(s)": [2.47, 2.69, 2.71], "C2–Rh(s)": [2.0], "C4–Rh(s)": [2.0], "C7–Rh(s)": [2.16], "C8–Rh(s)": [2.34, 2.52], "C10–Rh(s)": [2.17]}, "own_bonds_Å": {"Rh1–C2": 2.02, "C2–O3": 1.17, "Rh1–C4": 2.01, "C4–O5": 1.17, "Rh1–O6": 2.12, "O6–C7": 1.34, "C7–C8": 1.45, "C8–C10": 1.46, "Rh1–O11": 2.1, "C10–O11": 1.34, "C10–C12": 1.54, "C12–F13": 1.36, "C12–F14": 1.35, "C12–F15": 1.35, "C7–C16": 1.54, "C16–F17": 1.36, "C16–F18": 1.36, "C16–F19": 1.34}, "bader_charge_e": -0.67, "bader_charges_e": {"Rh1": 0.67, "C2": 0.87, "O3": -1.04, "C4": 0.88, "O5": -1.03, "O6": -1.0, "C7": 0.59, "C8": -0.1, "C10": 0.58, "O11": -1.0, "C12": 1.77, "F13": -0.63, "F14": -0.61, "F15": -0.63, "C16": 1.76, "F17": -0.63, "F18": -0.63, "F19": -0.61}, "work_function_eV": {"the_layer_alone": 6.86, "with_it": 6.61}, "wavenumbers_cm-1": "46 60 71 72 76 89 94 104 120 123 140 155 168 181 211 213 222 232 240 274 290 341 355 366 384 385 400 446 463 476 479 488 494 509 555 571 614 628 655 720 767 805 911 984 1027 1075 1082 1098 1108 1159 1200 1227 1266 1390 1861 1879 3068", "to_the_nearest_spectators_Å": ["F15–O(l) 2.80", "O5–O(l) 2.85", "O5–O(l) 2.89"], "structure_Å": "Rh1 0.00 0.00 1.94; C2 -0.62 -1.92 2.03; O3 -0.88 -2.63 2.92; C4 -1.91 0.60 2.07; O5 -2.56 0.82 3.01; O6 2.01 -0.64 2.14; C7 3.05 0.21 2.10; C8 2.96 1.66 2.01; H9 3.86 2.17 2.35; C10 1.76 2.49 2.06; O11 0.50 2.03 2.13; C12 1.90 3.73 2.96; F13 0.96 4.67 2.68; F14 1.73 3.37 4.25; F15 3.11 4.31 2.86; C16 4.22 -0.32 2.94; F17 4.55 -1.59 2.61; F18 5.34 0.44 2.81; F19 3.87 -0.32 4.24; Rh(s) -0.55 -1.82 0.03; Rh(s) -1.88 0.57 0.07; Rh(s) 0.81 0.55 -0.33; Rh(s) 3.50 0.56 0.01; Rh(s) 2.14 2.89 -0.04; O(l) 3.71 7.04 2.62; O(l) -5.22 1.82 2.72; O(l) -4.57 -1.20 2.51"}, "run_times": ["a search for a fragment's layers with the learned potential PET-MAD (162 atoms): 3,281 s on 16 vCPUs (AMD EPYC).", "anneals by molecular dynamics, and relaxations with a learned potential, and not DFT (118 atoms): 119 s on one shared H100.", "relaxations with a learned potential, and not DFT, 2 runs (118 to 137 atoms): 2 to 3 s each on one shared H100.", "rev-vdW-DF2 relaxation of a slab in our DFT code, 9 runs (118 to 137 atoms): 148 to 2,508 s each on 16 vCPUs (AMD EPYC, Intel Xeon).", "rev-vdW-DF2 single point on a slab in our DFT code, with a search for lower electronic states, 4 runs (118 atoms): 60 to 1,902 s each on 16 vCPUs (AMD EPYC, Intel Xeon).", "a search for a fragment's poses with the learned potential PET-MAD (119 atoms): 3,265 s on 16 vCPUs (Intel Xeon).", "a search for a fragment's poses among spectators with the learned potential PET-MAD (137 atoms): 2,190 s on 16 vCPUs (Intel Xeon).", "r²SCAN+rVV10 single point on a slab in our DFT code, with a search for lower electronic states, 4 runs (118 to 137 atoms): 494 to 1,266 s each on 16 vCPUs (AMD EPYC, Intel Xeon).", "optB88-vdW single point on a slab in our DFT code, with a search for lower electronic states, 4 runs (118 to 137 atoms): 205 to 262 s each on 16 vCPUs (AMD EPYC, Intel Xeon).", "RPBE single point on a slab in our DFT code, with a search for lower electronic states, 4 runs (118 to 137 atoms): 185 to 326 s each on 16 vCPUs (Intel Xeon).", "a run of our DFT code that needed more memory, 3 runs (118 to 137 atoms): 495 to 827 s each on 16 vCPUs (AMD EPYC, Intel Xeon).", "rev-vdW-DF2 single point on a slab in our DFT code, with a search for lower electronic states, 3 runs (118 to 137 atoms): 601 to 609 s each on 32 vCPUs (AMD EPYC).", "rev-vdW-DF2 force constants of an adsorbate by finite differences in our DFT code, 4 runs (137 atoms): 1,349 to 2,574 s each on 16 vCPUs (AMD EPYC, Intel Xeon).", "rev-vdW-DF2 relaxation with a molecule's height held in our DFT code, with the learned potential PET-MAD choosing the steps, 2 runs (137 atoms): 543 to 1,037 s each on 16 vCPUs (AMD EPYC)."]}